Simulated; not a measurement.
{"step": "cyclo[CH(O)CHCHCHCHCH]* → C6H6* + O*", "abbreviations": {"C6H6": "benzene, C6H6"}, "face": "Ir(211)", "about": "Part of a network of reactions for the thermal atomic layer deposition of Ir on itself. The slab was cut from the crystal at rev-vdW-DF2's lattice (a = 3.859 Å), and is 8.5 Å thick, with its lowest 50% of atoms held. It has (111) terraces three atoms wide, between (100) steps. In rev-vdW-DF2's tests of this slab with Cl, CO and an adatom, a finer k-mesh than the energies' moved an energy of adsorption by up to 0.008 eV (0.4%), a wider cell (where the site was the same) by 0.009 eV (0.5%), and more held layers by 0.02 eV (1.2%), where the percentages are of those energies' mean size.", "method": "Plane-wave PAW DFT in our DFT code. rev-vdW-DF2 made the structures and vibrations, from starts that learned potentials proposed, and r²SCAN+rVV10, optB88-vdW and RPBE are single points on those structures. optB88-vdW is close kin to rev-vdW-DF2, so their agreement shows little, and RPBE has no dispersion, so it binds large fragments too weakly. A star marks what is adsorbed. Each fragment is alone in its cell on a clean face, where a film that grows is crowded and rough. Energies are electronic, with no zero-point energy unless they say so. The slab is Ir72, with its lowest 36 atoms held, in a cell of 1.09 nm² by 25 Å, with a dipole correction. Its k-mesh is 2×2 shifted for structures and 3×3 shifted for energies, which are extrapolated from a Gaussian smearing of 0.2 eV. Each energy had a search for lower electronic states. rev-vdW-DF2's also tested for a magnet, and the other methods have spin only where it found one. Wavenumbers are with the slab held still, so by the reduced mass the stretch of a bond to one of its atoms is too low, by up to about half where that atom is much the lighter. Reactants and products are each at their lowest found, and apart, from runs that aren't among those timed here. Atoms count as bonded within 1.22 times the sum of their covalent radii plus 0.1 Å, and hollows of different stacking aren't told apart.", "search": "The learned potential PET-MAD began 18 scans and 40 guesses with the bonds half made, and refined the lowest, which it also tried at 24 other places. Another learned potential climbed from 32 copies of the lowest tops. DFT tried 3 of the lowest paths, and a lower one may exist. Moves between sites and conformers are taken to be faster than the step. One calculator jumped between all these structures, which is the likely cause of any warning on its trajectory's energy.", "known_errors": ["Against 15 barriers of small molecules on Ru, Rh, Ir and NiAl, derived from measurements (three are those of functionals that match molecular beams, one of them RPBE), the mean absolute error was 0.41 eV (46% of the mean size) in rev-vdW-DF2, 0.50 (55%) in r²SCAN+rVV10, 0.35 (39%) in optB88-vdW and 0.16 (18%) in RPBE. On average rev-vdW-DF2 put the 7 from the gas 0.56 eV (77%) too low, the 5 splittings on the surface 0.29 eV (31%) too low and the 3 recombinations 0.28 eV (22%) too high. In rev-vdW-DF2, 29 differences between them of over 0.2 eV (0.87 on average) were 58% off, and 86% had the right sign. So rev-vdW-DF2 missed our pass mark (0.2 eV and 25%, with differences under 50% off and 85% right in sign). RPBE met it. Trends between faces are barely tested. No measured case had a halogen, a precursor or a large ligand, or was on Mo or a silicide.", "A random 162 steps were searched again on PET-MAD alone, about three times as hard and from another seed. In rev-vdW-DF2 its top was over 0.1 eV lower (about 14% of a typical barrier) in 24, and that much higher in 11. Only 10 of the lower ones were converged saddles that lead to the products, and those were at most 0.5 eV lower.", "As a test of the program alone, VASP made r²SCAN+rVV10 single points on the same structures for 1099 steps of smaller fragments without spin. Its barriers differed from our DFT code's by a mean 0.004 eV (0.6% of their mean size), and by at most 0.03."], "outcome": "The top is a saddle that was converged on DFT's forces, with a negative curvature along its mode. DFT relaxations from its two sides gave the structures before and after it. Those could stop at 0.05 eV/Å, so either may be a shelf and no true minimum.", "top_above_the_reactants_eV": {"rev-vdW-DF2": 0.95, "r²SCAN+rVV10": 1.07, "optB88-vdW": 0.95, "RPBE": 1.15, "range": "0.20 eV, 19% of their mean size (0.12 eV without RPBE)"}, "reaction_energy_eV": {"rev-vdW-DF2": -1.12, "r²SCAN+rVV10": -1.17, "optB88-vdW": -1.11, "RPBE": -1.12, "range": "0.06 eV, 5% of their mean size (0.06 eV without RPBE)", "signs": "agree"}, "rates": {"about": "By transition-state theory, at kT/h over the highest in free energy of the top and the two sides, with no tunnelling, diffusion or count of equivalent paths. Where two fragments meet, a constant is per site, and is to be multiplied by both coverages. The adsorbate's atoms vibrate harmonically on a rigid slab, with imaginary modes and those under 50 cm⁻¹ raised to that, which understates the entropy of what is loosely bound.", "°C": [200, 300, 400], "forward": {"rev-vdW-DF2_zero_point_change_to_the_top_eV": -0.08, "rev-vdW-DF2_prefactor_over_the_top_at_300_°C_per_s": "3.6e+12", "log10_rate_constant_per_s": {"rev-vdW-DF2": [3.2, 4.9, 6.1], "r²SCAN+rVV10": [1.9, 3.8, 5.2], "optB88-vdW": [3.2, 4.9, 6.1], "RPBE": [1.1, 3.2, 4.6], "range": [2.1, 1.7, 1.5], "range_without_RPBE": [1.3, 1.1, 0.9]}}, "backward": {"rev-vdW-DF2_zero_point_change_to_the_top_eV": -0.04, "rev-vdW-DF2_prefactor_over_the_top_at_300_°C_per_s": "2.4e+12", "log10_rate_constant_per_s": {"rev-vdW-DF2": [-9.3, -5.5, -2.8], "r²SCAN+rVV10": [-11.2, -7.0, -4.1], "optB88-vdW": [-9.1, -5.3, -2.7], "RPBE": [-11.4, -7.2, -4.3], "range": [2.3, 1.9, 1.6], "range_without_RPBE": [2.1, 1.7, 1.4]}}}, "in_rev-vdW-DF2": {"apart": {"cyclo[CH(O)CHCHCHCHCH]*": "O to 1 Ir; C to 1 Ir (×5)", "C6H6*": "C to 1 Ir (×6)", "O*": "O to 2 Ir"}, "along_the_path": {"before": {"eV_against_the_top_on_the_structures_mesh": -0.36, "parting_O1–C2_Å": 1.48, "bonded": "O to 2 Ir; C to 1 Ir (×5)"}, "top": {"eV_against_the_top_on_the_structures_mesh": 0.0, "parting_O1–C2_Å": 1.91, "bonded": "O to 2 Ir; C to 1 Ir (×5)"}, "after": {"eV_against_the_top_on_the_structures_mesh": -0.91, "parting_O1–C2_Å": 2.63, "bonded": "O to 2 Ir; C to 1 Ir (×6)"}}, "at_the_top": {"bonds_to_the_slab_Å": {"O1–Ir(s)": [1.91, 2.14], "C4–Ir(s)": [2.15], "C6–Ir(s)": [2.18], "C8–Ir(s)": [2.23], "C10–Ir(s)": [2.23], "C12–Ir(s)": [2.27]}, "own_bonds_Å": {"C2–C4": 1.48, "C4–C6": 1.49, "C6–C8": 1.47, "C8–C10": 1.42, "C2–C12": 1.48, "C10–C12": 1.48}, "bader_charge_e": -0.71, "bader_charges_e": {"O1": -0.76, "C2": 0.1, "C4": -0.09, "C6": -0.08, "C8": -0.08, "C10": -0.08, "C12": -0.09}, "work_function_eV": {"clean": 5.53, "with_it": 4.62}, "d_band_centre_of_the_bonded_atoms_when_clean_eV": -2.05, "largest_move_of_a_slab_atom_Å": 0.25, "wavenumbers_cm-1": "420i 137 154 199 282 310 358 399 463 478 513 541 550 616 794 814 832 869 890 900 921 941 976 1030 1059 1104 1135 1248 1281 1317 1336 1355 1406 2977 3004 3012 3031 3043 3051", "structure_Å": "O1 0.00 0.00 1.46; C2 -0.08 -1.74 2.25; H3 -0.47 -1.25 3.14; C4 1.37 -1.94 2.12; H5 1.97 -1.26 2.73; C6 1.96 -3.29 1.91; H7 2.72 -3.60 2.64; C8 0.97 -4.31 1.55; H9 1.24 -5.36 1.70; C10 -0.41 -4.01 1.34; H11 -1.12 -4.84 1.33; C12 -1.00 -2.66 1.55; H13 -2.02 -2.69 1.96; Ir(s) -1.20 0.53 0.07; Ir(s) 1.16 -1.18 0.11; Ir(s) 3.11 -3.04 0.07; Ir(s) 0.65 -3.90 -0.62; Ir(s) -1.42 -2.11 -0.61"}}, "run_times": ["a search for a fragment's poses with the learned potential PET-MAD (85 atoms): 907 s on 16 vCPUs (Intel Xeon).", "a search for a step's saddles with the learned potential PET-MAD (85 atoms): 756 s on 16 vCPUs (AMD EPYC).", "rev-vdW-DF2 search for a saddle and its ends in our DFT code, with the learned potential PET-MAD choosing the steps, 2 runs (85 atoms): 329 to 1,856 s each on 16 vCPUs (AMD EPYC, Intel Xeon).", "rev-vdW-DF2 relaxation of a slab in our DFT code (72 atoms): 37 s on 16 vCPUs (AMD EPYC).", "rev-vdW-DF2 single point on a slab in our DFT code, with a search for lower electronic states, 3 runs (72 to 85 atoms): 23 to 506 s each on 16 vCPUs (AMD EPYC).", "r²SCAN+rVV10 single point on a slab in our DFT code, with a search for lower electronic states, 2 runs (72 to 85 atoms): 120 to 166 s each on 16 vCPUs (AMD EPYC).", "optB88-vdW single point on a slab in our DFT code, with a search for lower electronic states, 2 runs (72 to 85 atoms): 48 to 92 s each on 16 vCPUs (AMD EPYC, Intel Xeon).", "RPBE single point on a slab in our DFT code, with a search for lower electronic states, 2 runs (72 to 85 atoms): 37 to 73 s each on 16 vCPUs (AMD EPYC).", "searches for saddles and their ends with a learned potential, and not DFT (85 atoms): 28 s on one shared H100.", "rev-vdW-DF2 force constants of an adsorbate by finite differences in our DFT code, 3 runs (85 atoms): 469 to 999 s each on 16 vCPUs (AMD EPYC, Intel Xeon)."]}